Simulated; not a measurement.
{"formula": "Sr2Nb2O7", "space_group": "C2/m", "property": "large polarons", "method": {"name": "r²SCAN, by Fröhlich's model and Feynman's solution of it, from the band masses, the Born charges and the vibrations at Γ", "program": "dft", "known_error": "In our tests on six simple semiconductors and halides, the electrons' coupling lay within 20% of the value that follows from measurements in five (listed by Devreese, arXiv:cond-mat/0004497) and was half of it in CuCl (whose measured phonon we took from memory), and holes, edges of d or f bands and compounds of Pb, Bi or Po weren't tested."}, "notes": ["Masses are in electron masses, at the polar phonons' energy from each band edge, and α is the Fröhlich coupling. The model leaves out short-range forces, which can trap a carrier whatever its α.", "Here k is in the reciprocal vectors of the cell that is given.", "The remaining notes are on the crystal's structure and ground state.", "In a wide-gap oxide of Ti, V, Nb, Ta, Mo or W, the gap in r²SCAN is typically 0 to 15% below the measured edge of absorption, by our tests."], "values": {"electron_frohlich_coupling": 7.44, "electron_polaron_binding_meV": null, "electron_polaron_mass_m_e": null, "hole_frohlich_coupling": 5.65, "hole_polaron_binding_meV": null, "hole_polaron_mass_m_e": null, "mean_longitudinal_polar_phonon_meV": 55}, "structure": {"cell": {"a": 6.992, "b": 10.256, "c": 5.599, "beta": 102.14}, "sites": [["Sr", "4g", 0, 0.3119, 0], ["Nb", "4i", 0.2475, 0, 0.3981], ["O", "2c", 0, 0, 0.5], ["O", "4i", 0.4282, 0, 0.7006], ["O", "8j", 0.2292, 0.1498, 0.2164]], "relaxed_in": "r²SCAN", "starting_structure": "a calculated one from the Alexandria database"}, "ground_state": {"method": "r²SCAN", "program": "dft", "energy_above_hull_meV_per_atom": 75, "magnetic_order": "none"}, "notes_on_the_results": {"notes": ["ε∞ is 3.22 and ε₀ is 13.0, and 1/ε∞ − 1/ε₀, as a mean over directions, is 0.221. The longitudinal polar modes that screen most lie between 20 and 109 meV. One mean stands for them only roughly.", "Electrons, at a point near k = (0.47, 0, 0.4): the conductivity mass is 2.8, and α uses ⟨√m⟩² = 4.5. Summed over the polar modes, α is 7.44, and with a mean phonon of 55 meV the length √(ħ/2mω) is 3.9 Å. The polaron is bound by 485 meV, and its mass is 180. With the band's anisotropy, the coupling adds to the polaron's mass, to first order, as α = 12.93 would in a round band. By direction and band, the masses run from about 0.94 to 25 or more, so one mass stands for them only roughly. The polaron's binding and mass count as no value, since so strongly coupled a carrier may well trap itself and hop, which a large polaron's model doesn't describe. Many carriers would lie further from the edge than the band was followed, so the conductivity mass and the polaron's mass are rough.", "Holes, at the zone-boundary point k = (0, 1, 0): the conductivity mass is 2.4, and α uses ⟨√m⟩² = 2.4. Summed over the polar modes, α is 5.65, and with a mean phonon of 55 meV the length √(ħ/2mω) is 5.4 Å. The polaron is bound by 347 meV, and its mass is 15. With the band's anisotropy, the coupling adds to the polaron's mass, to first order, as α = 6.29 would in a round band. By direction and band, the masses run from about 1.1 to 3.6 or more, so one mass stands for them only roughly. The polaron's binding and mass count as no value, since so strongly coupled a carrier may well trap itself and hop, which a large polaron's model doesn't describe. Another valley at the zone-boundary point k = (0, 1, 0.5), 0.12 eV further from the gap, is left out.", "Each band within 0.12 eV of an edge is calculated out to 0.4 Å⁻¹ from it, and interpolated smoothly between the calculated directions. The conductivity mass is from the carriers' mean squared speed in those bands, by Boltzmann's weights. Their kT is set to two fifths of the phonons' energy, so that a parabolic band's current would be carried at that energy.", "For the coupling and the range of masses, a band is taken as a parabola in each direction, which understates α and the polaron's mass where it flattens further out. Where it doesn't reach the phonons' energy, the parabola is fitted where it comes nearest to that, and is rough. In the coupling, a split-off band counts by its Boltzmann factor at 300 K, or is left out if it's over 0.04 eV away and flat in some direction. A polaron's mass is the conductivity mass times the factor that Feynman's whole solution gives for the ellipsoid that best fits its band.", "The remaining notes are on the crystal's structure and ground state.", "The crystal lies 75 meV per atom above another structure of this formula, a measured one (COD 2106522) in space group Cmc2_1."]}, "run_times": {"this_property": ["r²SCAN DFPT Γ-point phonons, permittivity and Born charges with their ground state (11 atoms, 48 k-points, further k-points of its own for the field's response): 19 s on 16 vCPUs (AMD EPYC).", "r²SCAN single point with band energies, 2 runs (11 atoms, 48 k-points): 8 s (bands at 105 k-points) and 10 s (bands at 196 k-points) on 16 vCPUs (AMD EPYC).", "r²SCAN single point with band energies, 3 runs (11 atoms, 48 k-points): from 7 s (bands at 11 k-points) to 9 s (bands at 15 k-points) on 4 vCPUs (AMD EPYC), summing to 24 s.", "Together these used 11 vCPU-minutes."]}}